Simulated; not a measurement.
{"formula": "C10H23N2O2PS2", "space_group": "P-1", "property": "refractive index and optical absorption", "method": {"name": "r²SCAN+rVV10 by independent particles, moved to HSE06's gap, without excitons, local fields, phonons or spin–orbit coupling", "program": "dft", "known_error": "In our tests on three crystals of molecules or rare-gas atoms the refractive index was 6 to 9% too high, partly because their relaxed cells are denser than the measured ones."}, "notes": ["Local fields, which are strong in a molecule or a molecular ion, would lower the index most along its bonds, and can halve the birefringence, though they hardly changed a carbonate's.", "The onsets rest on HSE06's gap, which is too narrow in such crystals, and leave out excitons, which lower a real edge and so take back much of that error, or reverse it. In our two tests, that gap lay 0.3 and 0.4 eV above the measured edge of absorption.", "Coordinates of k are in the reciprocal axes of the conventional cell.", "The remaining notes are on the crystal's structure and ground state.", "In a crystal of molecules, the gap in r²SCAN+rVV10 was typically 35 to 45% narrower than by G₀W₀ in our tests."], "values": {"refractive_index_at_long_wavelengths": 1.63, "electronic_permittivity": 2.65, "refractive_index_at_589_nm": 1.65, "refractive_index_at_589_nm_by_polarisation": {"at 33° from a": 1.57, "at 34° from c": 1.69, "at 46° from b": 1.7}, "birefringence_at_long_wavelengths": 0.111, "birefringence_at_589_nm": 0.127, "abbe_number": 36, "onset_of_direct_absorption_at_1_per_μm_eV": 4.96, "onset_above_band_gap_eV": 0.15, "onset_of_direct_absorption_at_10_per_μm_eV": 5.08, "direct_absorption_at_589_nm_per_μm": 0, "efficiency_of_an_ideal_solar_cell_0.5_μm_thick_by_direct_absorption_percent": 0.0}, "structure": {"cell": {"a": 8.625, "b": 9.328, "c": 10.048, "alpha": 92.85, "beta": 100.74, "gamma": 94.84}, "sites": [["C", "2i", 0.003, 0.057, 0.1798], ["C", "2i", 0.0582, 0.214, 0.1709], ["C", "2i", 0.1814, 0.3391, 0.7077], ["C", "2i", 0.2023, 0.2677, 0.277], ["C", "2i", 0.2209, 0.4034, 0.8523], ["C", "2i", 0.2402, 0.8927, 0.4706], ["C", "2i", 0.3422, 0.3282, 0.9443], ["C", "2i", 0.3795, 0.8153, 0.5387], ["C", "2i", 0.399, 0.6776, 0.4589], ["C", "2i", 0.4007, 0.8659, 0.787], ["H", "2i", 0.0277, 0.9598, 0.721], ["H", "2i", 0.0801, 0.2328, 0.0691], ["H", "2i", 0.1004, 0.9787, 0.8989], ["H", "2i", 0.0981, -0.0097, 0.1669], ["H", "2i", 0.0956, 0.3996, 0.6452], ["H", "2i", 0.1127, 0.4085, 0.8935], ["H", "2i", 0.1302, 0.2278, 0.7063], ["H", "2i", 0.1294, 0.823, 0.4601], ["H", "2i", 0.1774, 0.2553, 0.3788], ["H", "2i", 0.2375, 0.3811, 0.2662], ["H", "2i", 0.2308, 0.9912, 0.5309], ["H", "2i", 0.2571, 0.9211, 0.37], ["H", "2i", 0.2885, 0.3384, 0.6643], ["H", "2i", 0.3, 0.2042, 0.2647], ["H", "2i", 0.293, 0.6012, 0.4477], ["H", "2i", 0.3003, 0.215, 0.9485], ["H", "2i", 0.3013, 0.681, 0.6815], ["H", "2i", 0.3673, 0.3802, 0.0467], ["H", "2i", 0.4012, 0.8816, 0.9899], ["H", "2i", 0.4163, 0.7017, 0.3574], ["H", "2i", 0.4521, 0.3315, 0.905], ["H", "2i", 0.5007, 0.6261, 0.51], ["H", "2i", 0.4882, 0.888, 0.5519], ["P", "2i", 0.221, 0.6822, 0.9174], ["O", "2i", 0.0664, 0.6948, 0.8066], ["O", "2i", 0.291, 0.5529, 0.8484], ["N", "2i", 0.3587, 0.7788, 0.6744], ["N", "2i", 0.3525, 0.8197, 0.9017], ["S", "2i", 0.1937, 0.6721, 0.1022], ["S", "2i", 0.4898, 0.9745, 0.2062]], "relaxed_in": "r²SCAN+rVV10", "starting_structure": "a measured one from the Crystallography Open Database"}, "ground_state": {"method": "r²SCAN+rVV10", "program": "dft", "energy_above_hull_meV_per_atom": 104, "magnetic_order": "none"}, "notes_on_the_results": {"notes": ["Every transition is moved up by 0.88 eV, which makes the least direct gap 4.81 eV, as in HSE06. That is also its band gap.", "The transition across r²SCAN+rVV10's least direct gap, at the zone-boundary point k = (0.5, 0, 0), is forbidden or nearly so: its Kane energy 2|p|²/m is under 0.01 eV. The first transition at that point whose mean Kane energy is 1 eV or more lies 0.34 eV higher.", "Some polarisation reaches 1 per μm at 4.83 eV, and at 6.32 eV all of them do, a spread of 1.49 eV. The first polarisation lies at 18° from c and the last at 44° from b, 66° apart. In between, the strongest absorption falls back to 0.00 per μm, at 5.46 eV.", "Up to 12 eV, the mean ε₂, smoothed by 0.1 eV, has peaks of 2.5 at 5.3 eV, 0.86 at 5.7 eV, 1.1 at 6.4 eV and 1.6 at 8.2 eV."]}, "run_times": {"this_property": ["HSE06 single point with band energies (80 atoms, 8 k-points, bands at 4 k-points): 38 s on 32 vCPUs (Intel Xeon).", "r²SCAN+rVV10 single point with independent-particle optics (80 atoms, 24 k-points, 294 bands, k·p interpolation between the k-points): 1.8 min on 16 vCPUs (Intel Xeon).", "r²SCAN+rVV10 single point with independent-particle optics (80 atoms, 24 k-points, 1 k-point for the optics, 120 empty bands): 62 s on 16 vCPUs (Intel Xeon).", "Together these used 65 vCPU-minutes."]}}